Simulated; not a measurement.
{"material": "R-3m Pt₃Te₄(0001) on Cmcm FeAl₆(111)", "family": "joints between two conductors", "design": {"substrate": "FeAl6", "film": "Pt3Te4", "fit": 1}, "method": "One abrupt interface between two stoichiometric slabs in vacuum, at 0 K, with the film strained to the substrate. Indices are on the axes of each space group's standard setting. Each crystal was relaxed beforehand in r²SCAN+rVV10 in VASP. The learned potential PET-MAD ranked its faces and endings, and with D3 chose the arrangement, and but for magnetic metals and some other magnets set the film's thinning and inner displacements and each slab's far face, which DFT holds as they are. r²SCAN+rVV10 in our DFT code (PAW, 480 eV, dipole correction) relaxed up to 6 Å on each side of the interface, and the same atoms of each slab alone, for up to three pairs of endings. The values are those of the pair with the highest work of separation less the cost of its two cuts, which is the potential's less what the bare slabs gain in DFT.", "check_against_measurements": {"summary": "The works were compared with published values for 30 pairs. The 6 pairs of solid elements, whose values rest on estimated surface energies, were 0.27 J/m² off (root mean square), but the 24 of a metal on a carbide, nitride or boride, mostly measured as liquid drops and then raised by 28% (the median by which the solid metals' calculated surface energies exceed their liquids' measured surface tensions), were 1.3 J/m² too high on average, and their differences hardly beat predicting none (1.15 against 1.26 J/m²). The work functions of 41 faces, nearly all of elements, were 0.31 eV off, and 0.11 eV too low on average. Works between other compounds, and the distance, are unchecked. About a fifth of the library was added after this comparison: most of its magnets, ordered alloys and semimetals, every crystal of over 24 atoms, and those with Pr, Nd or a noble gas.", "properties": {"work of separation": {"bar": "missed, with an error in a change of 1.18 J/m², against a bar of 0.45 and 1.44 for predicting no change", "least_change_taken_as_resolved": "1.45 J/m²"}, "contact potential": {"bar": "missed, with an error in a change of 0.41 eV, against a bar of 0.30 and 0.82 for predicting no change", "least_change_taken_as_resolved": "0.45 eV"}}}, "warnings": ["Nothing tests how far the two crystals would react in time, or whether this interface could be grown. Other faces, endings or oxygen contents can give very different values."], "substrate": {"formula": "FeAl6", "space_group": "Cmcm", "lattice_lengths_A": [7.368, 6.39, 8.665], "face": "(111)", "cells_in_the_ending": 1, "outer_planes_before_relaxing": "Al₂, FeAl₂ at 0.5 Å, Al at 0.8 Å, Al at 1.3 Å", "on_the_relaxed_bare_face": "each element's outermost atom lies at a depth of 0.0 Å for Al and 0.7 Å for Fe", "bare_work_function_eV": 4.36}, "film": {"formula": "Pt3Te4", "space_group": "R-3m", "lattice_lengths_A": [3.997, 3.997, 36.232], "face": "(0001)", "cells_in_the_ending": 1, "outer_planes_before_relaxing": "Te, Pt at 1.2 Å, Pt at 2.7 Å", "on_the_relaxed_bare_face": "each element's outermost atom lies at a depth of 0.0 Å for Te and 1.2 Å for Pt", "note": "The lattice lengths are the unstrained crystal's, and the bare levels the strained film's.", "bare_work_function_eV": 4.82}, "fit": "10 cells of Pt₃Te₄(0001) on 3 of FeAl₆(111), with [4-510] along [01-1], in 145.1 Å² and 196 atoms; the film is strained by +4.3% and +0.6% in the plane and −2.9% along its normal", "values": {"work_of_separation_J_per_m2": 1.02, "shortest_distance_across_A": 2.62, "contact_potential_eV": 0.45}, "standard_errors": {}, "definitions": {"work_of_separation_J_per_m2": "The energy to part the interface into two relaxed slabs, with the film still strained.", "shortest_distance_across_A": "The shortest distance between an atom of the substrate and one of the film.", "contact_potential_eV": "The film's work function less the substrate's, on the bare faces that join."}, "search": ["the learned potential PET-MAD, with D3's dispersion, relaxed 32 placings of 2 pairs of endings, and has a work of separation of 1.17 J/m² for this one", "FeAl₆ ends, before relaxing and in one cell of its face, in Al₂, FeAl₂ at 0.5 Å, Al at 0.8 Å, Al at 1.3 Å", "Pt₃Te₄ ends, before relaxing and in one cell of its face, in Te, Pt at 1.2 Å, Pt at 2.7 Å"], "other_endings": ["in the same DFT with Pt₃Te₄ ending in Te, Pt at 1.4 Å, Te at 2.8 Å, which ranks 0.20 J/m² behind: contact potential +0.33 eV and work of separation 0.82 J/m², with a bare work function of 4.70 eV for Pt₃Te₄ and Te–Fe nearest across (its joined cell's furthest atom, of Al, moved 0.24 Å)"], "bonding": "shortest distance across 2.62 Å (Te–Al, the film's atom first); contacts within 1.17 times their covalent radii and 0.7 Å of both atoms' shortest: Te–Al 9.0 per nm² at 2.62–2.99 Å, Te–Fe 2.1 per nm² at 2.64–2.92 Å, Pt–Al 1.4 per nm² at 2.68–2.95 Å", "structure": {"cell_A": [[-4.187, 9.919, 0.0], [-10.443, -9.919, 0.0], [0.0, 0.0, 35.84]], "symbols": "Al Al Al Al Fe Al Al Al Al Fe Al Al Al Al Al Al Al Al Fe Al Al Al Al Fe Al Al Al Al Al Al Al Al Fe Al Al Al Al Fe Al Al Al Al Al Al Al Al Fe Al Al Al Al Fe Al Al Al Al Al Al Al Al Fe Al Al Al Al Fe Al Al Al Al Al Al Al Al Fe Al Al Al Al Fe Al Al Al Al Al Al Al Al Fe Al Al Al Al Fe Al Al Al Al Al Al Al Al Fe Al Al Al Al Fe Al Al Al Al Al Al Al Al Fe Al Al Al Al Fe Al Al Al Al Te Pt Te Te Pt Pt Te Te Pt Te Te Pt Pt Te Te Pt Te Te Pt Pt Te Te Pt Te Te Pt Pt Te Te Pt Te Te Pt Pt Te Te Pt Te Te Pt Pt Te Te Pt Te Te Pt Pt Te Te Pt Te Te Pt Pt Te Te Pt Te Te Pt Pt Te Te Pt Te Te Pt Pt Te", "substrate_atoms": 126, "positions_from_the_learned_potential_A": [[-4.94, 9.16, 6.66], [-4.23, -3.31, 6.66], [-7.37, 3.99, 6.94], [-5.04, 2.34, 6.86], [-3.26, -1.12, 7.28], [-7.48, 1.24, 7.01], [-6.07, 6.94, 7.78], [-4.91, 4.7, 8.07], [-9.21, 0.47, 8.84], [-8.56, 2.86, 8.94], [-1.92, -0.69, 9.13], [-4.29, -2.27, 9.23], [-7.35, 5.07, 9.43], [-6.15, 2.46, 9.44], [-5.7, 6.86, 10.75], [-9.38, 4.29, 10.82], [-8.14, 1.73, 11.11], [-5.65, 0.16, 11.2], [-4.02, -3.43, 11.39], [-3.2, -1.02, 11.52], [-6.9, 4.62, 12.06], [-5.66, 2.43, 12.47], [-4.43, 8.06, 13.02], [-9.23, 0.57, 13.14], [-6.85, 6.88, 13.3], [-5.11, -4.64, 13.39], [-8.07, 2.75, 13.7], [-6.85, 0.2, 13.75], [-6.45, 4.59, 14.99], [-5.27, 2.0, 15.07], [-4.03, -0.5, 15.43], [-5.71, 7.78, 15.37], [-8.94, 4.2, 15.63], [-4.07, -3.28, 15.58], [-7.69, 2.31, 16.37], [-6.26, 0.28, 16.97], [-5.14, 5.79, 17.27], [-4.43, 8.21, 17.33], [-7.56, 4.73, 17.55], [-5.35, 3.1, 17.5], [-8.88, 0.39, 17.79], [-2.77, -2.31, 17.73], [-10.51, -0.76, 6.66], [-3.54, 6.61, 6.66], [-2.49, 3.99, 6.94], [-10.6, -7.58, 6.86], [-13.02, -1.12, 7.28], [-2.61, 1.24, 7.01], [-11.64, -2.98, 7.78], [-10.48, -5.22, 8.07], [-4.33, 0.47, 8.84], [-3.69, 2.86, 8.94], [-11.68, -0.69, 9.13], [-3.6, 7.65, 9.23], [-2.47, 5.07, 9.43], [-1.28, 2.46, 9.44], [-11.27, -3.06, 10.75], [-4.51, 4.29, 10.82], [-3.26, 1.73, 11.11], [-0.77, 0.16, 11.2], [-3.33, 6.49, 11.39], [-12.96, -1.02, 11.52], [-2.02, 4.62, 12.06], [-11.23, -7.49, 12.47], [-10.0, -1.88, 13.03], [-4.35, 0.57, 13.16], [-12.43, -3.05, 13.34], [-4.38, 5.3, 13.43], [-3.17, 2.71, 13.73], [-1.99, 0.14, 13.76], [-12.03, -5.39, 14.97], [-10.84, -7.95, 15.05], [-13.79, -0.57, 15.34], [-11.33, -2.03, 15.41], [-4.03, 4.17, 15.64], [-3.25, 6.62, 15.75], [-2.88, 2.28, 16.53], [-1.58, 0.15, 16.73], [-10.84, -4.09, 17.14], [-9.96, -1.78, 17.32], [-2.67, 4.67, 17.62], [-10.86, -6.88, 17.47], [-3.87, 0.1, 18.35], [-12.45, -2.04, 18.11], [-5.63, -0.76, 6.66], [-9.11, -3.31, 6.66], [-8.06, -5.92, 6.94], [-9.91, 2.34, 6.86], [-8.14, -1.12, 7.28], [-12.36, 1.24, 7.01], [-6.76, -2.98, 7.78], [-5.6, -5.22, 8.07], [-14.08, 0.47, 8.84], [-9.25, -7.06, 8.94], [-6.8, -0.69, 9.13], [-9.17, -2.27, 9.23], [-8.04, -4.85, 9.43], [-11.03, 2.46, 9.44], [-6.39, -3.06, 10.75], [-10.07, -5.63, 10.82], [-8.82, -8.19, 11.11], [-10.52, 0.16, 11.2], [-8.89, -3.43, 11.39], [-8.08, -1.02, 11.52], [-7.59, -5.3, 12.06], [-10.54, 2.43, 12.47], [-5.1, -1.85, 13.06], [-9.91, -9.37, 13.15], [-7.54, -3.05, 13.33], [-9.97, -4.64, 13.41], [-8.74, -7.2, 13.73], [-11.73, 0.16, 13.75], [-7.15, -5.38, 15.02], [-10.15, 1.97, 15.05], [-8.93, -0.59, 15.28], [-6.44, -1.95, 15.39], [-9.62, -5.73, 15.64], [-8.88, -3.3, 15.64], [-8.37, -7.57, 16.48], [-11.28, 0.18, 16.85], [-5.92, -4.1, 17.17], [-5.12, -1.77, 17.38], [-8.32, -5.11, 17.63], [-10.09, 2.95, 17.53], [-13.84, 0.45, 17.89], [-7.6, -2.09, 17.79], [-7.08, -5.84, 29.18], [-9.01, 3.42, 27.83], [-10.73, 1.77, 26.49], [-7.01, -5.82, 23.84], [-8.9, 3.45, 22.76], [-5.21, -4.18, 21.29], [-6.8, -5.85, 19.99], [-8.55, 1.1, 29.18], [-6.3, 0.45, 27.83], [-8.01, -1.2, 26.49], [-8.42, 1.07, 23.84], [-6.16, 0.43, 22.63], [-6.65, 2.79, 21.33], [-8.34, 1.14, 20.24], [-12.52, 0.11, 29.18], [-10.27, -0.55, 27.83], [-11.98, -2.19, 26.49], [-12.43, 0.14, 23.79], [-10.16, -0.55, 22.62], [-10.6, 1.84, 21.34], [-12.28, 0.25, 20.12], [-1.86, -0.88, 29.18], [-3.79, 8.38, 27.83], [-5.51, 6.73, 26.49], [-1.75, -0.87, 23.75], [-3.67, 8.39, 22.6], [-10.38, -9.12, 21.23], [-1.42, -0.99, 19.83], [-5.83, -1.87, 29.18], [-3.58, -2.53, 27.83], [-5.29, -4.18, 26.49], [-5.75, -1.89, 23.78], [-3.47, -2.47, 22.6], [-3.91, -0.18, 21.03], [-5.59, -1.92, 19.96], [-9.8, -2.86, 29.18], [-7.55, -3.52, 27.83], [-9.26, -5.17, 26.49], [-9.73, -2.86, 23.77], [-7.48, -3.53, 22.62], [-7.88, -1.22, 21.21], [-9.6, -2.73, 19.83], [-3.33, 6.06, 29.18], [-11.52, -4.51, 27.83], [-2.79, 3.76, 26.49], [-3.19, 6.09, 23.8], [-11.4, -4.47, 22.56], [-11.9, -2.19, 21.04], [-3.23, 5.98, 20.01], [-7.3, 5.07, 29.18], [-5.04, 4.41, 27.83], [-6.76, 2.77, 26.49], [-7.19, 5.14, 23.86], [-4.92, 4.43, 22.71], [-5.42, 6.72, 21.26], [-7.19, 5.08, 20.17], [-11.05, -6.83, 29.18], [-8.8, -7.49, 27.83], [-10.51, -9.14, 26.49], [-11.01, -6.8, 23.81], [-8.72, -7.43, 22.65], [-9.14, -5.13, 21.13], [-10.84, -6.81, 20.13], [-4.58, 2.1, 29.18], [-2.33, 1.44, 27.83], [-4.04, -0.21, 26.49], [-4.47, 2.08, 23.81], [-2.22, 1.42, 22.59], [-2.67, 3.76, 21.26], [-4.44, 2.27, 20.01]], "relaxed_positions_A": [[-4.94, 9.16, 6.66], [-4.23, -3.31, 6.66], [-7.37, 3.99, 6.94], [-5.04, 2.34, 6.86], [-3.26, -1.12, 7.28], [-7.48, 1.24, 7.01], [-6.07, 6.94, 7.78], [-4.91, 4.7, 8.07], [-9.21, 0.47, 8.84], [-8.56, 2.86, 8.94], [-1.92, -0.69, 9.13], [-4.29, -2.27, 9.23], [-7.35, 5.07, 9.43], [-6.15, 2.46, 9.44], [-5.7, 6.86, 10.75], [-9.38, 4.29, 10.82], [-8.14, 1.73, 11.11], [-5.65, 0.16, 11.2], [-4.02, -3.43, 11.39], [-3.2, -1.02, 11.52], [-6.9, 4.62, 12.06], [-5.66, 2.43, 12.47], [-4.45, 8.07, 13.03], [-9.21, 0.57, 13.14], [-6.86, 6.89, 13.32], [-5.11, -4.63, 13.4], [-8.06, 2.74, 13.72], [-6.84, 0.19, 13.77], [-6.45, 4.56, 15.03], [-5.28, 2.0, 15.08], [-4.04, -0.51, 15.44], [-5.7, 7.8, 15.38], [-8.95, 4.2, 15.62], [-4.04, -3.3, 15.63], [-7.7, 2.32, 16.42], [-6.24, 0.28, 16.99], [-5.14, 5.79, 17.25], [-4.41, 8.19, 17.33], [-7.56, 4.74, 17.58], [-5.34, 3.09, 17.51], [-8.9, 0.43, 17.83], [-2.74, -2.29, 17.76], [-10.51, -0.76, 6.66], [-3.54, 6.61, 6.66], [-2.49, 3.99, 6.94], [-10.6, -7.58, 6.86], [-13.02, -1.12, 7.28], [-2.61, 1.24, 7.01], [-11.64, -2.98, 7.78], [-10.48, -5.22, 8.07], [-4.33, 0.47, 8.84], [-3.69, 2.86, 8.94], [-11.68, -0.69, 9.13], [-3.6, 7.65, 9.23], [-2.47, 5.07, 9.43], [-1.28, 2.46, 9.44], [-11.27, -3.06, 10.75], [-4.51, 4.29, 10.82], [-3.26, 1.73, 11.11], [-0.77, 0.16, 11.2], [-3.33, 6.49, 11.39], [-12.96, -1.02, 11.52], [-2.02, 4.62, 12.06], [-11.23, -7.49, 12.47], [-10.0, -1.87, 13.05], [-4.35, 0.57, 13.17], [-12.43, -3.04, 13.34], [-4.38, 5.32, 13.44], [-3.17, 2.71, 13.73], [-1.98, 0.16, 13.78], [-12.03, -5.41, 15.0], [-10.85, -7.95, 15.06], [-13.78, -0.59, 15.35], [-11.3, -2.06, 15.42], [-4.04, 4.17, 15.62], [-3.22, 6.6, 15.78], [-2.88, 2.25, 16.48], [-1.56, 0.15, 16.79], [-10.86, -4.11, 17.15], [-9.94, -1.79, 17.32], [-2.68, 4.62, 17.64], [-10.88, -6.94, 17.5], [-3.87, 0.08, 18.43], [-12.44, -2.03, 18.16], [-5.63, -0.76, 6.66], [-9.11, -3.31, 6.66], [-8.06, -5.92, 6.94], [-9.91, 2.34, 6.86], [-8.14, -1.12, 7.28], [-12.36, 1.24, 7.01], [-6.76, -2.98, 7.78], [-5.6, -5.22, 8.07], [-14.08, 0.47, 8.84], [-9.25, -7.06, 8.94], [-6.8, -0.69, 9.13], [-9.17, -2.27, 9.23], [-8.04, -4.85, 9.43], [-11.03, 2.46, 9.44], [-6.39, -3.06, 10.75], [-10.07, -5.63, 10.82], [-8.82, -8.19, 11.11], [-10.52, 0.16, 11.2], [-8.89, -3.43, 11.39], [-8.08, -1.02, 11.52], [-7.59, -5.3, 12.06], [-10.54, 2.43, 12.47], [-5.12, -1.85, 13.08], [-9.9, -9.36, 13.16], [-7.55, -3.04, 13.34], [-9.95, -4.63, 13.42], [-8.73, -7.21, 13.74], [-11.71, 0.16, 13.77], [-7.16, -5.39, 15.04], [-10.15, 1.97, 15.07], [-8.93, -0.59, 15.3], [-6.43, -1.98, 15.41], [-9.64, -5.75, 15.63], [-8.85, -3.32, 15.68], [-8.37, -7.59, 16.49], [-11.28, 0.16, 16.84], [-5.96, -4.11, 17.17], [-5.12, -1.79, 17.41], [-8.31, -5.16, 17.66], [-10.14, 2.97, 17.56], [-13.82, 0.44, 17.92], [-7.59, -2.05, 17.83], [-7.06, -5.88, 29.18], [-9.0, 3.38, 27.83], [-10.71, 1.74, 26.49], [-7.01, -5.87, 23.9], [-8.89, 3.42, 22.81], [-5.2, -4.19, 21.36], [-6.75, -5.89, 20.09], [-8.53, 1.06, 29.18], [-6.28, 0.41, 27.83], [-7.99, -1.24, 26.49], [-8.44, 1.04, 23.88], [-6.17, 0.4, 22.68], [-6.65, 2.76, 21.38], [-8.31, 1.06, 20.31], [-12.5, 0.07, 29.18], [-10.25, -0.59, 27.83], [-11.96, -2.23, 26.49], [-12.42, 0.11, 23.84], [-10.15, -0.6, 22.66], [-10.58, 1.79, 21.4], [-12.29, 0.24, 20.18], [-1.84, -0.92, 29.18], [-3.77, 8.34, 27.83], [-5.49, 6.7, 26.49], [-1.73, -0.89, 23.79], [-3.66, 8.36, 22.63], [-10.4, -9.14, 21.29], [-1.42, -1.0, 19.89], [-5.81, -1.91, 29.18], [-3.56, -2.57, 27.83], [-5.27, -4.22, 26.49], [-5.76, -1.92, 23.82], [-3.46, -2.49, 22.66], [-3.91, -0.2, 21.09], [-5.56, -1.95, 20.01], [-9.78, -2.9, 29.18], [-7.53, -3.56, 27.83], [-9.24, -5.21, 26.49], [-9.73, -2.92, 23.8], [-7.47, -3.59, 22.69], [-7.87, -1.3, 21.27], [-9.59, -2.78, 19.86], [-3.31, 6.02, 29.18], [-11.5, -4.55, 27.83], [-2.77, 3.72, 26.49], [-3.19, 6.07, 23.82], [-11.4, -4.5, 22.59], [-11.9, -2.21, 21.06], [-3.24, 5.95, 20.02], [-7.28, 5.03, 29.18], [-5.03, 4.37, 27.83], [-6.74, 2.73, 26.49], [-7.2, 5.13, 23.9], [-4.93, 4.41, 22.75], [-5.42, 6.7, 21.3], [-7.19, 5.04, 20.21], [-11.03, -6.87, 29.18], [-8.78, -7.53, 27.83], [-10.49, -9.18, 26.49], [-11.0, -6.82, 23.84], [-8.71, -7.46, 22.7], [-9.13, -5.18, 21.15], [-10.86, -6.83, 20.17], [-4.56, 2.06, 29.18], [-2.31, 1.4, 27.83], [-4.02, -0.25, 26.49], [-4.49, 2.06, 23.84], [-2.23, 1.4, 22.66], [-2.68, 3.74, 21.31], [-4.45, 2.29, 20.01]], "largest_force_eV_per_A": 0.021}, "run_times": ["structure search with the learned potential PET-MAD and D3 (196 atoms): 422 s on 16 vCPUs (AMD EPYC).", "r²SCAN+rVV10 relaxation of a slab in our DFT code, 5 runs (70 to 196 atoms): 61 to 589 s each on 16 vCPUs (AMD EPYC).", "r²SCAN+rVV10 single point of a slab in our DFT code, 5 runs (70 to 196 atoms): 95 to 861 s each on 16 vCPUs (AMD EPYC)."]}